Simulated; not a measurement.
{"formula": "C6H6I2N2O", "space_group": "P-1", "property": "band gap", "method": {"name": "HSE06, without phonons or spin–orbit coupling, but for the values that name the coupling", "program": "dft", "known_error": ""}, "notes": ["HSE06's band edges were sought on its k-mesh, at points where the ground state's bands lie at or near their edges, and where its own levels pointed to a narrower gap. So a place that symmetry doesn't fix is usually taken from those bands, and is only rough.", "The change that spin–orbit coupling makes to the gap is from HSE06 made self-consistent with it.", "Coordinates of k are in the reciprocal axes of the conventional cell."], "structure": {"cell": {"a": 7.573, "b": 7.596, "c": 8.148, "alpha": 80.56, "beta": 72.32, "gamma": 86.56}, "sites": [["C", "2i", 0.0522, 0.2435, 0.4], ["C", "2i", 0.0556, 0.7145, 0.4402], ["C", "2i", 0.1381, 0.1214, 0.7017], ["C", "2i", 0.2077, 0.1339, 0.3931], ["C", "2i", 0.2482, 0.0697, 0.548], ["C", "2i", 0.3318, 0.0763, 0.2281], ["H", "2i", 0.0085, 0.294, 0.286], ["H", "2i", 0.1813, 0.6345, 0.4273], ["H", "2i", 0.1673, 0.0782, 0.8244], ["H", "2i", 0.2443, 0.2806, 0.0721], ["H", "2i", 0.3636, 0.9793, 0.549], ["H", "2i", 0.4055, 0.133, 0.9632], ["O", "2i", 0.441, 0.9499, 0.2371], ["N", "2i", 0.0108, 0.7737, 0.2945], ["N", "2i", 0.3149, 0.1639, 0.0771], ["I", "2i", 0.187, 0.6781, 0.0287], ["I", "2i", 0.3907, 0.549, 0.7163]], "relaxed_in": "r²SCAN+rVV10", "starting_structure": "a measured one from the Crystallography Open Database"}, "values": {"band_gap_eV": 2.95, "gap_type": "indirect", "valence_top_at": "zone-boundary point k = (0, 0.5, 0)", "conduction_bottom_at": "near k = (0.32, −0.25, 0.45)", "least_direct_gap_eV": 3.05, "least_direct_gap_at": "Γ", "band_gap_with_spin_orbit_eV": 2.71, "least_direct_gap_with_spin_orbit_eV": 2.81}, "ground_state": {"method": "r²SCAN+rVV10", "program": "dft", "energy_above_hull_meV_per_atom": 215, "band_gap_eV": 2.26, "band_gap_with_spin_orbit_eV": 2.04, "magnetic_order": "none"}, "run_times": {"this_property": ["HSE06 single point with band energies (34 atoms, 3×3×3 k-mesh, bands at 8 k-points): 47 s on 32 vCPUs (Intel Xeon).", "HSE06 single point with band energies (34 atoms, 12 k-points, bands at 3 k-points): 49 s on 16 vCPUs (Intel Xeon).", "HSE06+SOC single point with band energies (34 atoms, 12 k-points, bands at 3 k-points): 2.0 min on 32 vCPUs (Intel Xeon).", "Together these used 1.7 vCPU-hours."]}}